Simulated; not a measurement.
{"material": "amorphous Si₆₉B₃₁ oxynitride with 15% N", "nominal_atomic_percent": {"B": 11.41, "N": 9.48, "O": 53.71, "Si": 25.4}, "how_its_cells_were_made": "The learned potential PET-MAD-S 1.6 cooled 6 melts of about 100 atoms (starting temperature 4000 to 4400 K) at 110 to 120 K/ps, with its pressure corrected to DFT's, to 45% of their starting temperature, and then to 300 K in a few ps. VASP, in r²SCAN+rVV10 without spin, then relaxed each glass's atoms and volume at 0 K. Springs kept the hot anions from pairing. So fast a quench leaves more disorder than a real glass has, and the composition may really crystallise or unmix.", "caution": "Some of these results are doubtful; see the notes after them.", "cell": "Number 2 of 6. One cell's values scatter about the glass's.", "atoms_in_the_cell": {"B": 12, "N": 10, "O": 55, "Si": 26}, "structure": {"method": "A learned potential's quench, last relaxed in r²SCAN+rVV10 by our DFT code.", "cubic_cell_side_angstrom": 11.172, "positions_angstrom": {"B": [[7.72, 11.14, 4.3], [8.73, 4.06, 3.24], [3.3, 1.06, 5.77], [2.22, 5.96, 3.74], [5.83, 5.26, 6.56], [7.68, 8.09, 3.48], [0.82, 1.73, 5.4], [5.53, 1.07, 0.57], [1.87, 5.29, 1.39], [4.5, 4.73, 3.69], [11.15, 4.01, 11.15], [1.59, 8.66, 7.15]], "N": [[8.56, 7.75, 4.66], [5.32, 6.87, 10.94], [10.52, 5.61, 5.36], [5.69, 1.8, 1.87], [8.74, 10.48, 5.07], [0.5, 7.7, 7.11], [3.53, 5.51, 3.89], [4.07, 11.01, 6.13], [6.77, 0.36, 0.42], [11.16, 0.83, 4.74]], "O": [[2.0, 1.45, 9.95], [7.85, 3.3, 2.54], [10.53, 9.82, 3.08], [3.1, 5.73, 0.95], [3.25, 4.04, 8.59], [4.52, 8.95, 9.39], [7.79, 2.54, 8.5], [10.98, 2.64, 11.06], [4.48, 5.23, 6.72], [6.07, 4.5, 1.02], [9.26, 8.72, 7.21], [4.03, 9.17, 4.17], [6.34, 7.46, 8.41], [0.17, 11.12, 0.01], [8.04, 0.31, 2.99], [7.79, 5.85, 10.62], [6.4, 0.2, 4.56], [8.28, 8.52, 2.33], [0.49, 3.07, 5.62], [10.44, 7.18, 2.91], [2.01, 1.63, 1.14], [8.56, 5.41, 3.43], [8.72, 4.93, 8.33], [4.37, 0.71, 11.14], [3.24, 6.68, 8.57], [2.73, 7.91, 10.83], [2.14, 9.05, 8.35], [1.62, 6.78, 4.69], [9.1, 3.38, 6.3], [5.57, 4.0, 3.52], [4.46, 8.28, 6.61], [3.86, 3.17, 10.92], [8.97, 10.61, 10.47], [9.8, 3.45, 3.81], [5.16, 2.15, 8.86], [9.8, 7.0, 9.21], [10.36, 8.78, 0.68], [4.18, 8.05, 1.89], [10.85, 9.29, 9.26], [1.09, 4.55, 0.54], [5.7, 4.57, 9.61], [10.18, 4.81, 10.6], [6.87, 9.05, 6.32], [6.96, 9.02, 10.43], [6.62, 4.18, 6.82], [6.39, 6.43, 6.11], [6.87, 0.07, 8.98], [6.33, 8.02, 3.57], [5.68, 10.22, 2.37], [4.3, 1.95, 5.28], [1.45, 5.58, 2.65], [1.76, 5.33, 6.85], [2.02, 1.32, 5.93], [2.1, 9.15, 5.99], [6.46, 1.27, 6.76]], "Si": [[0.79, 6.36, 6.01], [4.49, 3.5, 9.46], [6.28, 3.38, 2.17], [9.13, 5.63, 9.71], [10.39, 8.12, 8.22], [10.24, 10.83, 4.29], [5.82, 8.08, 9.81], [10.4, 9.91, 10.68], [8.06, 3.77, 7.46], [9.93, 8.56, 2.23], [3.16, 5.35, 7.65], [5.4, 0.79, 5.69], [0.84, 1.4, 11.13], [9.6, 6.47, 4.15], [7.38, 10.58, 10.36], [3.68, 9.41, 5.73], [5.05, 8.86, 2.97], [5.98, 7.81, 6.86], [10.3, 3.86, 5.31], [3.82, 7.13, 0.61], [6.56, 1.51, 8.34], [6.65, 0.33, 2.13], [3.1, 8.15, 9.26], [8.42, 8.96, 5.87], [6.24, 5.43, 10.88], [3.13, 1.75, 11.12]]}}, "density": {"method": "The volume that VASP's r²SCAN+rVV10 gave after the learned potential's quench.", "known_error": "It was 4% from the measured density (root mean square) in 45 oxide glasses and dense films.", "g_per_cm3": 2.24}, "thermal_conductivity": {"method": "Calculated by the harmonic theory of Allen and Feldman, in r²SCAN+rVV10 without spin, by our plane-wave PAW DFT code. That relaxed the cell's atoms again at its volume, to 0.003 eV/Å, and found its force constants by perturbation theory, at 500 eV and Γ. They were interpolated to 4×4×4 wavevectors, with the long-ranged forces of the Born charges. A mode's diffusivity sums its couplings to the others by the heat flux, and we gave that sum's delta function a Gaussian's standard deviation of 1.6 meV, which is four spacings of the lower half of the modes. The modes have Bose–Einstein statistics, and the structure is frozen at every temperature. Anharmonicity, the long free paths of sound waves, any electrons' heat and a film's interfaces are left out.", "known_error": "It usually reads low, and it failed its check on films. For about 55 bulk oxide glasses at room temperature, it gave a median 0.8 of the measured value, and 0.65 to 1.1 for eight in ten. About a quarter of those were measured as diffusivities, which we multiplied by our own heat capacities. For 19 oxide and nitride films the median was 0.8 too, but that range was 0.5 to 1.6, and it predicted the changes between one laboratory's films no better than assuming none. In–Zn and In–Ga–Zn oxides read 0.45 to 0.75, and no oxide of Hf or Zr could be checked. Other temperatures are nearly unchecked, and the cold values can be much lower still, as Si₃N₄'s was at 100 K.", "at_300_k_w_per_m_k": 0.887, "along_x_y_and_z_at_300_k_w_per_m_k": [0.969, 0.849, 0.842], "by_temperature_w_per_m_k": {"100 K": 0.417, "150 K": 0.594, "200 K": 0.721, "250 K": 0.815, "300 K": 0.887, "400 K": 0.987, "500 K": 1.05, "600 K": 1.1}}, "dielectric_response": {"method": "Perturbation theory in r²SCAN+rVV10 by our DFT code, on a shifted 2×2×2 mesh, with the ions' part from the harmonic modes at Γ. One soft mode can dominate that part in a cell.", "known_error": "These weren't themselves checked against measurements. In 356 oxide cells both constants were a median 2% above those of a method in VASP, whose static constant erred by about 25% against measured oxides. That one was 1.6 to 1.8 times too high for five of nine films with much La or Zr, and only 0.4 to 0.6 of the four highest measured constants, those of Nb₂O₅, SrTa₂O₆, LaLuO₃ and a bismuth borate.", "electronic_dielectric_constant": 2.38, "static_dielectric_constant": 4.17, "mean_born_charges_e": {"B": 2.16, "N": -1.9, "O": -1.65, "Si": 3.22}}, "notes_on_the_results": {"caution": ["In this cell, as last relaxed in r²SCAN+rVV10 by our DFT code, boron has only two neighbours within 2 Å at 1 of 12 sites. The learned potential's fast quench often leaves such atoms, which a real glass needn't have. In r²SCAN+rVV10, cells with them typically have a harmonic mode at 1,800 to 2,100 cm⁻¹, which cells without them lack."]}, "run_times": ["r²SCAN+rVV10 relaxation, perturbation theory with a field and Allen–Feldman sums in our DFT code (103 atoms): 465 s on 16 vCPUs (AMD EPYC)."]}